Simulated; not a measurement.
{"formula": "SrZrO3", "space_group": "I4/mcm", "property": "phonon spectrum", "method": {"name": "harmonic phonons by finite displacements in r²SCAN", "program": "Our DFT code for the forces and phonopy 4.13 for the interpolation, with our own scripts for the force constants and sums", "known_error": "In our tests of r²SCAN, 11 of 136 crystals with a measured structure had an imaginary mode, and in 7 crystals whose lowest mode was at 20i to 73i cm⁻¹, VASP's lay within 9 cm⁻¹ of it."}, "notes": ["The force constants are from frozen waves at 10 distinct wavevectors, on a superlattice that is at least 16 Å across.", "The LO–TO splitting is from Born charges and ε∞ found by perturbation theory in our DFT code with r²SCAN.", "The zone's boundary is listed only where a wave doubles the cell.", "The dispersion's lines are in the reciprocal axes of the conventional cell, and run from Γ up to the wave that doubles the primitive cell. At ζ = 0 the longitudinal modes have their shift for that direction.", "A negative frequency is an imaginary one.", "Wavevectors q are in the reciprocal axes of the conventional cell.", "The remaining notes are on the crystal's structure and ground state.", "A real form can lie above another if it is made at high pressure or temperature. DFT can also misrank two forms, as r²SCAN puts rutile above anatase, and hcp Co above bcc.", "The gap in r²SCAN is typically 20 to 30% too narrow, by our tests."], "caution": "Some of these results are doubtful; see the notes after them.", "structure": {"cell": {"a": 5.771, "c": 8.358}, "sites": [["Sr", "4b", 0, 0.5, 0.25], ["Zr", "4c", 0, 0, 0], ["O", "4a", 0, 0, 0.25], ["O", "8h", 0.192, 0.692, 0]], "relaxed_in": "r²SCAN", "starting_structure": "a calculated one from the Materials Project"}, "values": {"has_imaginary_modes": true, "most_imaginary_frequency_cm-1": -84, "most_imaginary_at": "Γ", "highest_frequency_cm-1": 808, "optical_frequencies_at_gamma_cm-1": [-84, -84, 99, 99, 130, 130, 138, 156, 199, 199, 221, 221, 228, 251, 263, 315, 321, 321, 382, 382, 412, 504, 504, 536, 555, 563, 808], "frequencies_at_zone_boundary_cm-1": {"q = (1/2, 1/2, 0)": [-66, 84, 100, 102, 102, 102, 130, 131, 144, 149, 186, 194, 228, 232, 251, 257, 281, 291, 299, 308, 372, 394, 418, 457, 474, 491, 523, 568, 726, 786], "q = (0, 0, 1)": [62, 62, 85, 85, 100, 122, 122, 150, 163, 163, 170, 237, 239, 245, 245, 246, 262, 262, 300, 300, 357, 357, 439, 457, 495, 495, 510, 558, 758, 766], "q = (1/2, 0, 1/2)": [73, 73, 80, 80, 97, 97, 139, 139, 149, 149, 210, 210, 231, 231, 256, 256, 279, 279, 324, 324, 350, 350, 426, 426, 527, 527, 546, 546, 769, 769]}, "dispersion_cm-1": {"(ζ, 0, 0)": {"ζ = 0": [-84, -84, 0, 0, 0, 99, 130, 130, 138, 140, 156, 199, 213, 221, 228, 251, 263, 296, 315, 321, 382, 382, 396, 412, 504, 536, 555, 563, 713, 808], "ζ = 1/2": [54, 69, 92, 96, 99, 110, 133, 138, 144, 150, 160, 212, 221, 257, 257, 266, 281, 288, 300, 305, 347, 376, 425, 433, 524, 524, 529, 550, 739, 788], "ζ = 1": [62, 62, 85, 85, 100, 122, 122, 150, 163, 163, 170, 237, 239, 245, 245, 246, 262, 262, 300, 300, 357, 357, 439, 457, 495, 495, 510, 558, 758, 766]}, "(ζ, ζ, 0)": {"ζ = 0": [-84, -84, 0, 0, 0, 99, 130, 130, 138, 140, 156, 199, 213, 221, 228, 251, 263, 296, 315, 321, 382, 382, 396, 412, 504, 536, 555, 563, 713, 808], "ζ = 1/4": [-78, 67, 72, 90, 106, 110, 118, 129, 140, 154, 159, 193, 224, 231, 233, 263, 266, 283, 305, 311, 375, 401, 402, 429, 497, 528, 530, 564, 721, 798], "ζ = 1/2": [-66, 84, 100, 102, 102, 102, 130, 131, 144, 149, 186, 194, 228, 232, 251, 257, 281, 291, 299, 308, 372, 394, 418, 457, 474, 491, 523, 568, 726, 786]}, "(0, 0, ζ)": {"ζ = 0": [-84, -84, 0, 0, 0, 99, 99, 130, 130, 138, 168, 199, 199, 221, 221, 251, 263, 315, 321, 321, 382, 382, 405, 412, 504, 504, 555, 563, 742, 808], "ζ = 1/2": [42, 42, 66, 66, 121, 121, 121, 122, 122, 132, 205, 216, 216, 244, 244, 244, 246, 248, 318, 318, 368, 368, 426, 432, 500, 500, 548, 556, 752, 789], "ζ = 1": [62, 62, 85, 85, 100, 122, 122, 150, 163, 163, 170, 237, 239, 245, 245, 246, 262, 262, 300, 300, 357, 357, 439, 457, 495, 495, 510, 558, 758, 766]}}, "density_of_states": {"bin_width_cm-1": 50, "percent_of_modes": [1, 13, 14, 8, 12, 11, 8, 5, 6, 2, 8, 3, 0, 0, 2, 5, 0], "percent_imaginary": 1.2}, "mean_frequency_cm-1": null, "zero_point_energy_meV_per_atom": null, "vibrational_entropy_J_per_K_mol_atoms": null, "isochoric_heat_capacity_J_per_K_mol_atoms": null}, "ground_state": {"method": "r²SCAN", "program": "our DFT code", "energy_above_hull_meV_per_atom": 10, "magnetic_order": "none"}, "notes_on_the_results": {"notes": ["There are imaginary modes at 3 of the 10 wavevectors that were calculated. The lowest calculated mode is 84i cm⁻¹ at Γ. It has 87% of its kinetic energy on O and 13% on Sr. O moves furthest. So the crystal would distort at 0 K, unless zero-point motion prevents it. Heat can make such a structure stable, which harmonic phonons can't show.", "The optical frequencies at Γ are without the shift of the longitudinal modes, which takes none above the highest.", "The sums over the modes don't count as values, since they need every mode to be real. With every imaginary mode, which is 1.2% of all, taken as a real one of the same size, the sums over the zone give a mean frequency of 295 cm⁻¹, a zero-point energy of 54.8 meV per atom, and at 298 K an entropy of 24.5 and a heat capacity of 20.5 J/(K·mol of atoms). The lowest gap in the spectrum runs from 457 to 474 cm⁻¹.", "The remaining notes are on the crystal's structure and ground state.", "The crystal lies 10 meV per atom above another structure of this formula, a measured one (COD 1528398) in space group Pnma."]}, "run_times": {"this_property": ["Our DFT code, r²SCAN single point, 26 runs: from 11 s (10 atoms, 4×4×4 k-mesh) to 34 s (20 atoms, 32 k-points) on 4 vCPUs (AMD EPYC), summing to 9.3 min.", "Our DFT code, r²SCAN single point, 30 runs (40 atoms, 16 k-points): 8 to 16 s each on 16 vCPUs (AMD EPYC), summing to 6.4 min.", "Our DFT code, r²SCAN DFPT permittivity and Born charges with their ground state (10 atoms, 75 k-points, further k-points of its own for the field's response): 19 s on 4 vCPUs (AMD EPYC).", "phonopy, phonon spectrum and thermal properties from given force constants (10 atoms): 4 s on 4 vCPUs (AMD EPYC).", "phonopy, phonon density of states from given force constants (10 atoms): 3 s on 4 vCPUs (AMD EPYC).", "phonopy, phonon dispersion from given force constants (10 atoms): 2 s on 4 vCPUs (AMD EPYC).", "Together these used 2.4 vCPU-hours."]}}